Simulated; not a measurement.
{"formula": "Bi2ZnO4", "space_group": "C2/m", "property": "band gap under pressure", "method": {"name": "r²SCAN+rVV10, from cells of slightly less and more volume with the shape and atoms relaxed, at 0 K", "program": "dft", "known_error": "In our tests of r²SCAN on nine mostly stiff crystals without moments, the gap's dE/d ln V was on average 1.0 eV from the measured one and its dE/dP 7 meV per GPa, though a soft crystal's error per GPa can be many times that."}, "notes": ["Its molecules, chains or layers are only weakly bound to one another, so the modulus, and any slope per GPa, is rough.", "The slopes leave out spin–orbit coupling, which can change them.", "The remaining notes are on the crystal's structure and ground state.", "The gap of an oxide of Zn, Cd, In or tetravalent Sn in r²SCAN+rVV10 is often half the real one.", "With spin–orbit coupling a gap in r²SCAN+rVV10 is usually too narrow, so it needn't be nearer the real one than the gap without."], "caution": "Some of these results are doubtful; see the notes after them.", "values": {"gap_slope_with_pressure_meV_per_GPa": -23.2, "gap_slope_with_log_volume_eV": 1.18, "least_direct_gap_slope_with_log_volume_eV": 1.38, "hydrostatic_bulk_modulus_GPa": 50.7}, "structure": {"cell": {"a": 10.201, "b": 3.371, "c": 13.038, "beta": 112.34}, "sites": [["Bi", "4i", 0.2123, 0, 0.3657], ["Bi", "4i", 0.3422, 0, 0.1346], ["Zn", "2a", 0, 0, 0], ["Zn", "2c", 0, 0, 0.5], ["O", "4i", 0.0098, 0, 0.8529], ["O", "4i", 0.1547, 0, 0.6522], ["O", "4i", 0.3411, 0, 0.9696], ["O", "4i", 0.3744, 0, 0.53]], "relaxed_in": "r²SCAN+rVV10", "starting_structure": "a guess, made by putting other elements into a structure that a learned potential had relaxed, and scaling its cell"}, "ground_state": {"method": "r²SCAN+rVV10", "program": "dft", "energy_above_hull_meV_per_atom": 84, "band_gap_eV": 2.11, "band_gap_with_spin_orbit_eV": 1.91, "magnetic_order": "none"}, "notes_on_the_results": {"notes": ["With 2% less and more volume (steps of 0.02 in ln V), and the shape and atoms relaxed, the pressure changes by +1.12 and −0.91 GPa, which is a bulk modulus of 50.7 GPa. Each 1% of volume changes a by 0.24%, b by 0.17% and c by 0.55%, and the angles too.", "The r²SCAN+rVV10 gap changes by −24 meV when squeezed and by +23 meV when stretched, so dE/d ln V is 1.18 eV and dE/dP is −23.2 meV per GPa.", "The least direct gap changes by −30 meV when squeezed and by +25 meV when stretched, so its dE/d ln V is 1.38 eV and its dE/dP is −27.2 meV per GPa.", "In this method a strain lowers the structure's energy, so it is mechanically unstable, and these results are for it with its symmetry kept.", "The remaining notes are on the crystal's structure and ground state.", "The crystal's relaxation moved far from the starting structure.", "Another structure of this formula, one built by analogy with a form of ZnSb₂O₄, in space group P4_2/mbc, lies 30 meV per atom below the crystal."]}, "run_times": {"this_property": ["r²SCAN+rVV10 relaxation in a fixed cell, 7 runs (14 atoms, 225 k-points): from 9 s (1 step) to 26 s (6 steps) on 16 vCPUs (AMD EPYC), summing to 2.2 min.", "r²SCAN+rVV10 single point with band energies, 3 runs (14 atoms, bands at 55 k-points): from 6 s (64 k-points) to 15 s (54 k-points) on 16 vCPUs, summing to 28 s.", "Together these used 42 vCPU-minutes."]}}